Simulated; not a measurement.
{"title": "First ligand exchange, on aminated monoclinic HfO₂(001), with 3.8 bridging NH₂ and 3.8 bridging OH per nm²: SiMe₃(NMe₂) binds at N–H and loses NMe₂ as HNMe₂", "sort": "first ligand exchange", "process": "Steps of this sort occur in an inhibitor's adsorption for area-selective deposition. These molecules and this surface are one of many combinations that were calculated for comparison, and need not be a working process.", "equation": "N–H* + SiMe₃(NMe₂) → N–SiMe₃* + HNMe₂", "notation": "A star marks what is bound to the surface. Me is methyl and NMe₂ is dimethylamido.", "surface": "aminated monoclinic HfO₂(001), with 3.8 bridging NH₂ and 3.8 bridging OH per nm²", "molecules": ["SiMe₃(NMe₂), (dimethylamino)trimethylsilane (DMATMS)", "HNMe₂, dimethylamine"], "series": [{"series": "on several surfaces: SiMe₃(NMe₂) binds at X–H and loses NMe₂ as HNMe₂", "what_changes": "the surface", "here": "aminated monoclinic HfO₂(001), with 3.8 bridging NH₂ and 3.8 bridging OH per nm²"}], "method": {"slab": "The slab was cut from the bulk crystal, with 4 trilayers, of which the lowest is held. NH₃ was split on it, at places that were sought with the learned potential PET-MAD and ranked in r²SCAN+rVV10. Its back has the same ending, which is held too. The cell has r²SCAN+rVV10's own lattice constants. For this record DFT relaxed all but the 40 held atoms of the slab's 128 (Hf₃₂N₈H₂₄O₆₄), in a periodic cell of 10.18 by 10.37 Å at 90° (1.06 nm²) that is 30 Å high.", "dft": "Plane-wave PAW DFT in our DFT code, with a cutoff of 540 eV (around which the plane waves fade out), the Γ point alone, Gaussian smearing of 0.01 eV and a dipole correction. Each gas is one molecule in a box, at the same cutoff. Structures were converged on r²SCAN+rVV10's own forces, to 0.03 eV/Å unless a doubt says otherwise, by our optimiser, in which a learned potential only chooses the next point. Each energy is then a single point with a search for lower electronic states, magnetic ones included. The values in HSE06-D3(BJ), rev-vdW-DF2, RPBE and ωB97M-V are such single points on r²SCAN+rVV10's structures, and not those methods' own minima or saddles. RPBE has no dispersion term, so can put a state that dispersion binds, as it does a large adsorbed molecule, far too high.", "search": "Paths were searched with the potential PET-MAD (PET-MAD-S 1.6, learned from r²SCAN without spin), with D3(BJ) added. From 1 choice of reacting atoms it relaxed 224 poses with the bonds half made, tried to climb from 32 of them to saddles, and drove the bonds from 20 other starts, and found 40 paths, repeats included. A second learned potential made 147 further searches for saddles and relaxed 200 poses of the adsorbed gas. 5 of the lowest paths were then tried in DFT. The record gives one that runs downhill from the gas if there is one, and otherwise the lowest, preferring those without side reactions. Each saddle has a negative curvature in DFT, and was followed down on both sides. A lower path, or another reaction altogether, may exist. Any barrier between the gas and the path's start wasn't searched for in DFT.", "zero_point_terms": "They are harmonic, from the vibrations of 12 atoms at and around the reacting bonds, with all the others held. Each is for r²SCAN+rVV10's own states, and needn't suit a method whose value is between others. None is given for a value whose free molecule isn't wholly among those atoms. ", "warnings": "The optimiser's points go through the program's interface for dynamics, which can warn of a trajectory's energy whenever the search jumps to an unrelated structure. A real change of electronic state at a given structure shows against its single point, and is then listed as a doubt."}, "known_errors": ["This sort of step missed our check against measurements. Against 4 measured apparent activation energies, of silanes with silica's OH and of water with Al–CH₃, with zero-point terms added, r²SCAN+rVV10 was off by 0.27 eV on average (31% of their mean size), and too low in 2. On the same structures the error was 0.26 eV (30%) in HSE06-D3(BJ), 0.28 eV (33%) in rev-vdW-DF2, 0.48 eV (56%) in RPBE. Of 5 differences over 0.3 eV between those cases, r²SCAN+rVV10 had the right sign in 3, and was off by 0.45 eV (55%) on average. One reference was measured in supercritical CO₂, and one is our slope through two measured rates. No barrier of a metal precursor, or on a nitride, was checked. As a rough test of energies, one molecule's ligand exchanges in r²SCAN+rVV10 released this share of a whole cycle's measured heat, which includes the film's condensation: 72% for Al₂O₃.", "In 97 random steps of this kind, searched with one potential, a second search with twice the tries found a path more than 0.1 eV lower, or one with no barrier, in 16, where barriers averaged 0.9 eV. Three slower ones hadn't ended, and neither search can find a mechanism that wasn't among its routes.", "On our structures, mostly of non-metals, VASP's single points repeated 133 of r²SCAN+rVV10's barriers to 0.008 eV on average (1% of their mean size), and 159 reaction energies to 0.012 eV (1%). A finer k-mesh moved such values by under 0.01 eV on average (under 1%), and by 0.17 eV at most.", "Energies are electronic ones, extrapolated to no smearing, with no zero-point, thermal or entropy terms and no spin–orbit coupling. They hold for this slab and coverage, and the slab's size wasn't varied for this case."], "reacting_bonds": {"site_and_mechanism": "at an NH₂ bonded to two Hf, with that group's own hydrogen", "bonds_to_form": ["H126–N143", "Si129–N117"], "bonds_to_break": ["N117–H126"], "bonds_free_to_break_or_stay": ["Si129–N143"]}, "outcome": "One saddle was found on the path.", "values": [{"quantity": "barrier", "definition": "The energy of the saddle less that of the adsorbed complex. The path itself starts 0.09 eV above the latter, and no barrier between those two was calculated.", "eV": {"r²SCAN+rVV10": 1.54, "HSE06-D3(BJ)": 1.58, "rev-vdW-DF2": 1.49, "RPBE": 1.95, "ωB97M-V": 1.57}, "agreement": "The slab's 4 methods with dispersion span 0.09 eV, or 6% of r²SCAN+rVV10's value.", "zero_point_term_to_add_eV": {"r²SCAN+rVV10": -0.02}}, {"quantity": "saddle's energy from the gas", "definition": "The energy of the saddle less that of the reactants apart. It's negative where the saddle lies below the gas's level.", "eV": {"r²SCAN+rVV10": 0.82, "HSE06-D3(BJ)": 0.72, "rev-vdW-DF2": 0.88, "RPBE": 2.32, "ωB97M-V": 0.8}, "agreement": "The slab's 4 methods with dispersion agree on the sign, and span 0.16 eV, or 20% of r²SCAN+rVV10's value. RPBE, without dispersion, has the same sign as r²SCAN+rVV10."}, {"quantity": "reverse barrier", "definition": "The energy of the saddle less that of the path's end.", "eV": {"r²SCAN+rVV10": 1.49, "HSE06-D3(BJ)": 1.63, "rev-vdW-DF2": 1.42, "RPBE": 1.69, "ωB97M-V": 1.56}, "agreement": "The slab's 4 methods with dispersion span 0.21 eV, or 14% of r²SCAN+rVV10's value.", "zero_point_term_to_add_eV": {"r²SCAN+rVV10": -0.04}}, {"quantity": "largest rise", "definition": "Each method's own largest rise from one state to a later one, between the reactants and the products, among the states that it calculated. In r²SCAN+rVV10 it's from the adsorbed complex to the saddle.", "eV": {"r²SCAN+rVV10": 1.54, "HSE06-D3(BJ)": 1.58, "rev-vdW-DF2": 1.49, "RPBE": 2.32, "ωB97M-V": 1.57}, "agreement": "The slab's 4 methods with dispersion span 0.09 eV, or 6% of r²SCAN+rVV10's value.", "zero_point_term_to_add_eV": {"r²SCAN+rVV10": -0.02}}, {"quantity": "adsorption energy", "definition": "The energy of the adsorbed complex less that of the reactants apart. It's negative where the gas binds, before it reacts. Only places near the reacting sites were searched.", "eV": {"r²SCAN+rVV10": -0.72, "HSE06-D3(BJ)": -0.86, "rev-vdW-DF2": -0.6, "RPBE": 0.37, "ωB97M-V": -0.78}, "agreement": "The slab's 4 methods with dispersion agree on the sign, and span 0.26 eV, or 36% of r²SCAN+rVV10's value. RPBE, without dispersion, has the opposite sign to r²SCAN+rVV10."}, {"quantity": "reaction energy", "definition": "The energy of the products apart less that of the reactants apart. It's negative where the step releases energy. The surface after was relaxed from this path's end, and may not be in its lowest form.", "eV": {"r²SCAN+rVV10": -0.28, "HSE06-D3(BJ)": -0.46, "rev-vdW-DF2": -0.2, "RPBE": 0.28, "ωB97M-V": -0.34}, "agreement": "The slab's 4 methods with dispersion agree on the sign, and span 0.26 eV, or 93% of r²SCAN+rVV10's value. RPBE, without dispersion, has the opposite sign to r²SCAN+rVV10."}, {"quantity": "reaction energy before anything leaves", "definition": "The energy of the path's end less that of the reactants apart.", "eV": {"r²SCAN+rVV10": -0.67, "HSE06-D3(BJ)": -0.92, "rev-vdW-DF2": -0.54, "RPBE": 0.63, "ωB97M-V": -0.77}, "agreement": "The slab's 4 methods with dispersion agree on the sign, and span 0.38 eV, or 57% of r²SCAN+rVV10's value. RPBE, without dispersion, has the opposite sign to r²SCAN+rVV10."}, {"quantity": "desorption energy of what leaves", "definition": "The energy of the products apart less that of the path's end. It includes the surface's relaxation afterwards, and no barrier to it was searched for.", "eV": {"r²SCAN+rVV10": 0.4, "HSE06-D3(BJ)": 0.46, "rev-vdW-DF2": 0.33, "RPBE": -0.35, "ωB97M-V": 0.43}, "agreement": "The slab's 4 methods with dispersion agree on the sign, and span 0.13 eV, or 32% of r²SCAN+rVV10's value. RPBE, without dispersion, has the opposite sign to r²SCAN+rVV10."}], "notes": ["A separate search over sites and conformers found no product of this equation alone that lies more than 0.05 eV below this path's.", "No rate is given, since the barrier or the vibrations that were calculated don't support one."], "states": {"about": "All of these are r²SCAN+rVV10's, unless a key names another method. An atom's number is its place in the cell, and a bonded neighbour is any atom within about 1.3 times the sum of the covalent radii, which at a saddle can be a mere contact. Energies count from the surface before the step, with any arriving gas far away. An imaginary wavenumber is from DFT's curvature along a direction that the optimiser's model gave, so its size is a lower limit. Stiff vibrations are the harmonic ones above 1300 cm⁻¹, of the atoms around the reacting bonds alone. A slab's gap and edges are those of the whole thin slab at its k-points, surface states and underside included, so they aren't the material's own. Where a molecule has no bound empty level, its LUMO is a state of its box. The dipole is the whole cell's, and is positive where its positive end is on top.", "in_order": [{"state": "the surface before the step", "is": "a minimum", "lengths_Å": {"N117–H126": 1.01}, "stiff_vibrations_per_cm": [1565, 3500, 3582], "bonded_neighbours_Å": {"N117": "H121 1.01, H126 1.01, Hf101 2.20, Hf98 2.30", "H126": "N117 1.01"}, "bader_charges_e": {"N117": -1.33, "H126": 0.36}, "gap_eV": {"r²SCAN+rVV10": 4.27, "HSE06-D3(BJ)": 5.37}, "band_edges_from_the_vacuum_eV": {"r²SCAN+rVV10": {"highest_filled": -6.02, "lowest_empty": -1.75}, "HSE06-D3(BJ)": {"highest_filled": -6.7, "lowest_empty": -1.33}}, "dipole_e_Å": -0.01}, {"state": "the arriving gas", "is": "a molecule of SiC₅H₁₅N", "lengths_Å": {"Si129–N143": 1.73}, "bonded_neighbours_Å": {"Si129": "N143 1.73, C134 1.87, C130 1.87, C138 1.88", "N143": "C144 1.45, C142 1.45, Si129 1.73"}, "bader_charges_e": {"Si129": 3.02, "N143": -1.51}, "homo_lumo_gap_eV": {"r²SCAN+rVV10": 4.76, "HSE06-D3(BJ)": 5.13}}, {"state": "the adsorbed complex", "is": "a minimum off the path, the lowest that was found with the gas whole, which may lie at another site", "energy_eV": -0.72, "lengths_Å": {"Si129–N143": 1.75, "N143–H126": 2.1, "H136–Hf102": 3.13}, "stiff_vibrations_per_cm": [1585, 3339, 3542], "bonded_neighbours_Å": {"Hf102": "O116 1.98, O91 2.05, O94 2.06, O106 2.14, O86 2.20, N119 2.20", "H126": "N117 1.02", "Si129": "N143 1.75, C130 1.87, C134 1.87, C138 1.88", "H136": "C134 1.09", "N143": "C144 1.45, C142 1.45, Si129 1.75"}, "bader_charges_e": {"Hf102": 2.66, "H126": 0.41, "Si129": 3.01, "H136": 0.01, "N143": -1.5, "sum over the atoms from the gas": 0.02}, "gap_eV": {"r²SCAN+rVV10": 3.64, "HSE06-D3(BJ)": 4.71}, "dipole_e_Å": 0.13}, {"state": "the path's start", "is": "a minimum", "energy_eV": -0.63, "lengths_Å": {"H126–N143": 2.09, "Si129–N117": 3.67, "N117–H126": 1.02, "Si129–N143": 1.74}}, {"state": "the saddle", "is": "a saddle", "energy_eV": 0.82, "lengths_Å": {"H126–N143": 1.04, "Si129–N117": 2.52, "N117–H126": 1.87, "Si129–N143": 1.9}, "angles_deg": {"N117–H126–N143": 128, "Si129–N143–H126": 97, "H126–N117–Si129": 60, "N143–Si129–N117": 72}, "imaginary_wavenumber_per_cm": 130, "stiff_vibrations_per_cm": [1498, 3137, 3471], "bonded_neighbours_Å": {"N117": "H121 1.02, Hf101 2.11, Hf98 2.22", "H126": "N143 1.04", "Si129": "C138 1.87, C134 1.87, C130 1.90, N143 1.90", "N143": "H126 1.04, C144 1.48, C142 1.48, Si129 1.90"}, "bader_charges_e": {"N117": -1.52, "H126": 0.5, "Si129": 2.93, "N143": -1.34}, "gap_eV": {"r²SCAN+rVV10": 3.82, "HSE06-D3(BJ)": 4.71}, "dipole_e_Å": 0.45}, {"state": "the path's end", "is": "a minimum", "energy_eV": -0.67, "lengths_Å": {"H126–N143": 1.02, "Si129–N117": 1.76, "N117–H126": 3.93, "Si129–N143": 4.08}, "stiff_vibrations_per_cm": [1506, 3379, 3463], "bonded_neighbours_Å": {"N117": "H121 1.02, Si129 1.76, Hf101 2.19, Hf98 2.29", "H126": "N143 1.02", "Si129": "N117 1.76, C130 1.86, C138 1.87, C134 1.88", "N143": "H126 1.02, C144 1.45, C142 1.45"}, "bader_charges_e": {"N117": -1.77, "H126": 0.37, "Si129": 3.01, "N143": -1.07}, "gap_eV": {"r²SCAN+rVV10": 3.22, "HSE06-D3(BJ)": 4.34}, "dipole_e_Å": -0.14}, {"state": "the surface after the step", "is": "a minimum", "lengths_Å": {"Si129–N117": 1.75}, "stiff_vibrations_per_cm": [3418], "bonded_neighbours_Å": {"N117": "H121 1.02, Si129 1.75, Hf101 2.20, Hf98 2.30", "Si129": "N117 1.75, C130 1.87, C134 1.87, C138 1.87"}, "bader_charges_e": {"N117": -1.77, "Si129": 3.01}, "gap_eV": {"r²SCAN+rVV10": 4.19, "HSE06-D3(BJ)": 5.25}, "band_edges_from_the_vacuum_eV": {"r²SCAN+rVV10": {"highest_filled": -6.07, "lowest_empty": -1.88}, "HSE06-D3(BJ)": {"highest_filled": -6.72, "lowest_empty": -1.47}}, "dipole_e_Å": -0.08}, {"state": "the leaving gas", "is": "a molecule of C₂H₇N", "lengths_Å": {"H126–N143": 1.01}, "stiff_vibrations_per_cm": [1477, 3514], "bonded_neighbours_Å": {"H126": "N143 1.01", "N143": "H126 1.01, C144 1.45, C142 1.45"}, "bader_charges_e": {"H126": 0.34, "N143": -1.03}, "homo_lumo_gap_eV": {"r²SCAN+rVV10": 5.14, "HSE06-D3(BJ)": 5.59}}]}, "structures": {"about": "Positions in Å of the reacting groups and the atoms that hold them, with the vacuum along +z. The slab is periodic in its plane, so two bonded atoms may be printed a cell apart. The minima and saddles are r²SCAN+rVV10's.", "the path's start": "Hf98 6.77 7.94 15.98; Hf101 8.84 10.58 16.22; N117 8.07 9.00 17.53; H121 8.74 8.30 17.83; H126 7.57 9.31 18.36; Si129 8.17 10.16 21.01; C130 7.87 10.98 22.67; H131 7.20 10.39 23.29; H132 8.80 11.12 23.22; H133 7.41 11.97 22.54; C134 8.99 8.51 21.25; H135 10.01 8.66 21.63; H136 9.07 7.95 20.31; H137 8.47 7.87 21.97; C138 9.27 11.27 19.98; H139 10.06 11.72 20.59; H140 8.70 12.07 19.51; H141 9.75 10.69 19.18; C142 5.91 8.68 20.31; N143 6.67 9.91 20.15; C144 5.80 11.05 19.95; H145 6.57 7.82 20.39; H146 5.27 8.53 19.43; H147 5.25 8.69 21.19; H148 6.38 11.95 19.72; H149 5.16 11.26 20.83; H150 5.13 10.87 19.10", "the saddle": "Hf98 6.81 7.97 16.00; Hf101 8.81 10.54 16.25; N117 8.09 8.99 17.49; H121 8.82 8.27 17.51; H126 6.59 9.37 18.54; Si129 8.34 9.25 19.99; C130 8.14 9.40 21.88; H131 7.54 8.61 22.34; H132 9.14 9.32 22.32; H133 7.74 10.37 22.20; C134 9.17 7.58 19.80; H135 10.10 7.70 19.23; H136 8.54 6.88 19.25; H137 9.42 7.15 20.77; C138 9.26 10.82 19.57; H139 9.66 11.31 20.47; H140 8.59 11.52 19.06; H141 10.10 10.61 18.90; C142 5.82 8.02 19.85; N143 6.50 9.31 19.57; C144 5.73 10.47 20.07; H145 6.28 7.25 19.23; H146 4.76 8.11 19.60; H147 5.92 7.77 20.91; H148 6.26 11.38 19.80; H149 5.63 10.40 21.16; H150 4.75 10.47 19.61", "the path's end": "Hf98 6.76 7.94 15.98; Hf101 8.84 10.59 16.22; N117 8.20 8.90 17.47; H121 8.96 8.27 17.22; H126 6.16 11.92 18.95; Si129 8.22 8.79 19.23; C130 6.51 8.47 19.89; H131 6.12 7.53 19.49; H132 6.51 8.41 20.98; H133 5.82 9.27 19.61; C134 9.35 7.35 19.66; H135 10.33 7.44 19.18; H136 8.90 6.41 19.35; H137 9.53 7.30 20.74; C138 8.95 10.36 19.95; H139 9.06 10.28 21.03; H140 8.32 11.22 19.73; H141 9.95 10.54 19.53; C142 4.40 11.66 19.99; N143 5.80 12.01 19.90; C144 6.10 13.32 20.44; H145 4.20 10.74 19.45; H146 3.71 12.43 19.60; H147 4.14 11.49 21.04; H148 7.18 13.50 20.39; H149 5.82 13.34 21.50; H150 5.57 14.15 19.94"}, "run_times": ["search for the step's paths with the learned potential PET-MAD and D3(BJ) (150 atoms): 5,063 s on 16 vCPUs (AMD EPYC).", "first guesses at the step's saddles with the learned potential PET-MAD and D3(BJ) (150 atoms): 566 s on 16 vCPUs (AMD EPYC).", "searches for saddles and their ends with a learned potential, and not DFT, 3 runs (150 atoms): 33 to 188 s each on one shared H100.", "turning groups about their bonds, with no energies: 2 s on 4 vCPUs (AMD EPYC).", "relaxations with a learned potential, and not DFT, 2 runs (140 to 150 atoms): 26 to 30 s each on one shared H100.", "checks of the proposed structures with the learned potential PET-MAD and D3(BJ), 2 runs (150 atoms): 83 to 397 s each on 8 vCPUs (AMD EPYC).", "r²SCAN+rVV10 relaxation in our DFT code, with the learned potential PET-MAD choosing the steps, 9 runs (128 to 150 atoms): 81 to 135 s each on 16 vCPUs (AMD EPYC, Intel Xeon).", "r²SCAN+rVV10 single point in our DFT code, with a search for lower electronic states, 12 runs (128 to 150 atoms): 92 to 328 s each on 16 vCPUs (AMD EPYC, Intel Xeon).", "r²SCAN+rVV10 relaxation of a molecule in our DFT code, with the learned potential PET-MAD choosing the steps, 3 runs (10 to 22 atoms): 21 to 37 s each on 8 vCPUs (AMD EPYC).", "r²SCAN+rVV10 single point of a molecule in our DFT code, with a search for lower electronic states, 3 runs (10 to 22 atoms): 19 to 52 s each on 8 vCPUs (AMD EPYC).", "r²SCAN+rVV10 search for saddles and their ends in our DFT code, with the learned potential PET-MAD choosing the steps (150 atoms): 1,124 s on 16 vCPUs (AMD EPYC).", "search for the lowest product with the learned potential PET-MAD and D3(BJ) (150 atoms): 617 s on 16 vCPUs (Intel Xeon).", "rev-vdW-DF2 single point of a molecule in our DFT code, with a search for lower electronic states, 2 runs (10 to 22 atoms): 12 to 30 s each on 8 vCPUs (AMD EPYC).", "RPBE single point of a molecule in our DFT code, with a search for lower electronic states, 2 runs (10 to 22 atoms): 18 to 32 s each on 8 vCPUs (AMD EPYC, Intel Xeon).", "HSE06-D3(BJ) single point of a molecule in our DFT code, with a search for lower electronic states (22 atoms): 15 s on one H200.", "ωB97M-V single point of a molecule in our DFT code, with a search for lower electronic states (22 atoms): 19 s on one H200.", "HSE06-D3(BJ) single point of a molecule in our DFT code, with a search for lower electronic states (10 atoms): 48 s on 8 vCPUs (Intel Xeon).", "ωB97M-V single point of a molecule in our DFT code, with a search for lower electronic states (10 atoms): 50 s on 8 vCPUs (AMD EPYC).", "rev-vdW-DF2 single point in our DFT code, with a search for lower electronic states (128 atoms): 77 s on 16 vCPUs (AMD EPYC).", "RPBE single point in our DFT code, with a search for lower electronic states (128 atoms): 64 s on 16 vCPUs (AMD EPYC).", "HSE06-D3(BJ) single point in our DFT code, with a search for lower electronic states (128 atoms): 21 s on one H200.", "ωB97M-V single point in our DFT code, with a search for lower electronic states (128 atoms): 41 s on one H200.", "rev-vdW-DF2 single points on 4 structures in our DFT code, with a search for lower electronic states (150 atoms): 235 s on 16 vCPUs (AMD EPYC).", "RPBE single points on 4 structures in our DFT code, with a search for lower electronic states (150 atoms): 332 s on 16 vCPUs (AMD EPYC).", "HSE06-D3(BJ) single points on 4 structures in our DFT code, with a search for lower electronic states (150 atoms): 71 s on one H200.", "ωB97M-V single points on 4 structures in our DFT code, with a search for lower electronic states (150 atoms): 162 s on one H200.", "r²SCAN+rVV10 force constants by finite differences in our DFT code, 5 runs (128 to 150 atoms): 254 to 1,012 s each on 16 vCPUs (AMD EPYC).", "r²SCAN+rVV10 force constants by finite differences in our DFT code, 2 runs (10 to 22 atoms): 58 to 278 s each on 8 vCPUs (AMD EPYC)."]}